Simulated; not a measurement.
{"formula": "GaZr4N3", "space_group": "P6_3/mmc", "property": "optical response and colour of a metal", "method": {"name": "r²SCAN", "program": "dft", "known_error": "In our tests on 21 metals, its reflectance near 633 nm missed the measured one by 4 percentage points in the median, but by 19 to 28 in copper, TiN and AuAl₂, and in an earlier test by 38 in VN."}, "notes": ["The spectrum is that of independent particles, without local fields or spin–orbit coupling. The free electrons' damping isn't calculated, but taken as 0.1 eV. The transitions between bands are smeared by 0.1 eV, and their lifetimes, which would smooth peaks and dips, are left out.", "A reflectance is a flat surface's at normal incidence, and the colour is that of its mirror reflection in daylight. They and ε are means over polarisations. The film is free-standing and has that mean ε, and the sunlight is AM1.5G. The sphere is far smaller than the wavelength, and a value for a range is a mean over photon energy.", "The lowest plasmon is taken as the first energy at which ε₁ rises through zero with an ε₂ under 2, or under 5 if that zero is sharp. The strongest peak of energy loss can lie far higher. Over 8 eV ε₁ often grazes zero, so the plasmon can be many eV wide, and another zero could have counted. Its energy hasn't been tested against measurement."], "values": {"unscreened_plasma_energy_of_free_electrons_eV": 2.91, "polarisation_of_plasmon_and_onset": "none, as they are those of the mean ε", "lowest_plasmon_eV": 15.11, "interband_onset_eV": null, "reflectance_percent": {"450 nm": 59, "550 nm": 66, "633 nm": 64, "650 nm": 64}, "permittivity_at_633_nm": {"ε1": -6.5, "ε2": 26}, "interband_ε2": {"0.5 eV": 60, "0.75 eV": 58, "1 eV": 60, "1.25 eV": 38, "1.5 eV": 33, "2 eV": 26, "3 eV": 8.2, "5 eV": 6.0}, "plasmonic_quality_−ε1/ε2_at_633_nm": 0.25, "colour_CIELAB": {"L*": 85, "a*": -4, "b*": 6, "C*": 7}, "sunlight_absorbed_by_an_opaque_piece_percent": 36, "daylight_through_a_10_nm_film_percent": 21, "width_of_hyperbolic_range_eV": 0.0, "absorption_of_a_small_sphere_in_water_um2_per_um3": {"400 to 700 nm": 20, "700 to 1350 nm": 3.8}, "mean_interband_ε2_from_800_to_2500_nm": 50}, "structure": {"cell": {"a": 3.249, "c": 24.63}, "sites": [["Ga", "2c", "1/3", "2/3", 0.25], ["Zr", "4e", 0, 0, 0.159], ["Zr", "4f", "1/3", "2/3", 0.0553], ["N", "2a", 0, 0, 0], ["N", "4f", "1/3", "2/3", 0.6069]], "relaxed_in": "r²SCAN", "starting_structure": "a calculated one from the Open Quantum Materials Database"}, "ground_state": {"method": "r²SCAN", "program": "dft", "energy_above_hull_meV_per_atom": 33, "magnetic_order": "none"}, "notes_on_the_results": {"notes": ["The mean ε₁ first rises through zero at 0.39 eV, but with an ε₂ of 82 that is too damped to count as a plasmon. The lowest zero that is sharp, or has little loss, is the plasmon at 15.11 eV.", "Up to 8 eV, the mean ε₂ of the transitions between bands has a local peak of 8.0 at 6.6 eV. It is already over 1 at 0.3 eV, the lowest energy that is looked at, so no onset is given. A clear window, in which it stays under 1 just above the plasmon, is looked for only where the plasmon lies under 5 eV.", "Between 0.5 and 5 eV, a small sphere of it in water absorbs with its most prominent peak at 3.62 eV, where its cross-section for each volume is 61 μm² per μm³ and ε is −1.9 + 5.4i for the polarisation that absorbs most. The sphere's plasmon needs ε₁ near −3.5 and a small ε₂.", "From 0.99 eV to 1.94 eV, ε₁ is negative for one polarisation and positive for another, and that is the widest of several such stretches. But to count as hyperbolic it has to be larger in size than ε₂ in both, and no such range is 0.05 eV wide. Within that stretch it comes nearest at 1.24 eV, where ε is −11 + 41i across c and 6.4 + 34i along c."]}, "run_times": {"this_property": ["r²SCAN single point with independent-particle optics (16 atoms, 338 k-points, 110 empty bands): 37 min on 4 vCPUs (AMD EPYC)."]}}